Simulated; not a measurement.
{"formula": "UOSeI", "space_group": "R3m", "property": "refractive index and optical absorption", "method": {"name": "r²SCAN+rVV10 by independent particles, moved to HSE06's gap, without excitons, local fields, phonons or spin–orbit coupling", "program": "dft", "known_error": "In our test on PbTe, whose gap spin–orbit coupling nearly closes, this method falsely made it a solar cell of 28% efficiency."}, "notes": ["Spin–orbit coupling, which is left out, splits a partly filled f shell, and may change the gap and this spectrum markedly.", "The onsets share the error of HSE06's gap. We have no test on such magnets, and in our tests on four magnetic dioxides of actinides HSE06 missed the measured gap by 0.3 eV on average.", "The remaining notes are on the crystal's structure and ground state.", "A partly filled 5f shell has several states in r²SCAN, and a calculation can end in one that is up to 0.1 eV per atom above the lowest, with another gap and another ranking of the magnetic orders.", "The ground state's moments on uranium are the spins alone, without the orbital moments that spin–orbit coupling brings. The real moments on uranium, and their order, may be quite different, or they may vanish.", "r²SCAN puts the filled 5f levels of uranium too high and the empty ones too low, so the real gap may be much wider than r²SCAN's, as it was by 1.5 to 2 eV in our tests of three dioxides.", "r²SCAN+rVV10 can choose the wrong magnetic order, or give one to a crystal that really has none."], "caution": "Some of these results are doubtful; see the notes after them.", "values": {"refractive_index_at_long_wavelengths": 3.26, "electronic_permittivity": 10.7, "refractive_index_at_589_nm": 3.37, "refractive_index_at_589_nm_by_polarisation": {"across c": 3.31, "along c": 3.6}, "birefringence_at_long_wavelengths": 0.271, "birefringence_at_589_nm": 0.316, "abbe_number": null, "onset_of_direct_absorption_at_1_per_μm_eV": 1.21, "onset_above_band_gap_eV": 0.54, "onset_of_direct_absorption_at_10_per_μm_eV": 1.56, "direct_absorption_at_589_nm_per_μm": 30, "efficiency_of_an_ideal_solar_cell_0.5_μm_thick_by_direct_absorption_percent": 14.7}, "structure": {"cell": {"a": 3.857, "c": 22.203}, "sites": [["U", "3a", 0, 0, 0], ["O", "3a", 0, 0, 0.3247], ["Se", "3a", 0, 0, 0.7479], ["I", "3a", 0, 0, 0.5573]], "relaxed_in": "r²SCAN+rVV10", "starting_structure": "a calculated one from the Alexandria database"}, "ground_state": {"method": "r²SCAN+rVV10", "program": "dft", "energy_above_hull_meV_per_atom": 97, "magnetic_order": "ferromagnetic", "kind_of_order_is_decided_in_this_method": false}, "notes_on_the_results": {"notes": ["Spin–orbit coupling takes much of r²SCAN+rVV10's gap, so this spectrum, which lacks it, may be far from the real one.", "Every transition is moved up by 0.60 eV, which makes the least direct gap 0.80 eV, as in HSE06. The band gap in HSE06 is 0.67 eV, and without phonons nothing is absorbed between the two. The calculated cell, of 16 atoms, is nearly 4 copies of a smaller one, whose bands it folds together, so the least direct gap here may be an indirect gap of that smaller cell.", "The transition across r²SCAN+rVV10's least direct gap is forbidden or nearly so: its Kane energy 2|p|²/m is under 0.01 eV. The first transition at that point whose mean Kane energy is 1 eV or more lies 1.78 eV higher.", "Direct absorption that is under 1 per μm, but can still matter in a thick piece, begins at the least direct gap of 0.80 eV.", "Some polarisation reaches 1 per μm at 1.18 eV, and at 1.37 eV all of them do, a spread of 0.18 eV. By axis, it is first reached at 1.19 eV across c and 1.37 eV along c.", "Up to 8 eV, the mean ε₂, smoothed by 0.1 eV, has peaks of 10 at 2.0 eV, 11 at 2.8 eV and 6.9 at 6.8 eV.", "Light of 589 nm lies above the direct gap, so the index there is the real part of a complex one, which we haven't tested and which can change fast with the wavelength. The mean index doesn't rise from 656 nm to 486, where it is 3.88 and 3.28, so it has no Abbe number.", "Sunlight (AM1.5G) offers 61.1 mA/cm² above the band gap of 0.67 eV, of which a film 500 nm thick on a mirror, with no reflection at its front, absorbs 41.3 by direct transitions. With only the radiative loss of a perfect absorber with that gap, a film's efficiency would be 14.7%. That is as uncertain as the absorption near the edge.", "The shift exceeds the gap that it corrects, so the strength of the absorption near the edge is uncertain. Where that absorption is strong, the index is uncertain too, even at long wavelengths. In a magnet one shift for all transitions is crude, and those within an ion's own shell, which colour many such crystals, are missing. Its magnetic order, with its orbitals, has less symmetry than the given structure, and so adds to any difference between polarisations. Domains, or warmth, would average that part out. Local fields would lower the index and the absorption most for light polarised perpendicular to its layers. In our tests on four layered semiconductors, that index less the one within the layers was 0.2 to 0.6 too high, so a large birefringence may be half the real one, and a small one many times too small or of the wrong sign. With uranium, spin–orbit coupling could lower the edge by anything from almost nothing to about 1.2 eV, and no value from this spectrum is corrected for that. If p, d or f levels of uranium and I form a band edge, spin–orbit coupling mixes them, which can brighten a weak or forbidden transition, though not one that parity forbids, and can shrink the spread between polarisations. r²SCAN+rVV10 misplaces the f levels of uranium, so the transitions from or to them are unreliable.", "The order of its spins splits polarisations that the given structure makes alike, so the spread of the onsets is unsure, and the birefringence may owe something to that order.", "The remaining notes are on the crystal's structure and ground state.", "The magnetic order is undecided, since the lowest states are too close to rank with confidence.", "A distortion to a lower symmetry shifts atoms by up to 0.03 Å, which is averaged out in the structure that is given."]}, "run_times": {"this_property": ["HSE06 single point with band energies, 5 runs (16 atoms, 3×3×3 k-mesh, spin-polarised): from 15 min to 34 min (both of those: bands at 10 k-points) on 16 vCPUs (Intel Xeon), summing to 2.0 h.", "PBEsol+U single point, 2 runs (16 atoms, 12 k-points, spin-polarised): 87 s to 7.6 min each on 4 vCPUs (Intel Xeon).", "PBEsol+U search for the lowest filling of the orbitals (16 atoms, 12 k-points, spin-polarised, light settings): 5.3 min on 16 vCPUs (Intel Xeon).", "r²SCAN+rVV10 single point with independent-particle optics, 2 runs (16 atoms, 240 k-points, spin-polarised): 23 min (1 k-point for the optics, 69 empty bands) and 36 min (119 empty bands, k·p interpolation between the k-points) on 32 vCPUs (Intel Xeon).", "Together these used 66 vCPU-hours."]}}